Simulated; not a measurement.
{"formula": "MgCoAl5", "space_group": "P4/mmm", "property": "optical response and colour of a metal", "method": {"name": "r²SCAN", "program": "dft", "known_error": "In our tests on 21 metals, its reflectance near 633 nm missed the measured one by 4 percentage points in the median, but by 19 to 28 in copper, TiN and AuAl₂, and in an earlier test by 38 in VN."}, "notes": ["The spectrum is that of independent particles, without local fields or spin–orbit coupling. The free electrons' damping isn't calculated, but taken as 0.1 eV. The transitions between bands are smeared by 0.1 eV, and their lifetimes, which would smooth peaks and dips, are left out.", "A reflectance is a flat surface's at normal incidence, and the colour is that of its mirror reflection in daylight. They and ε are means over polarisations. The film is free-standing and has that mean ε, and the sunlight is AM1.5G. The sphere is far smaller than the wavelength, and a value for a range is a mean over photon energy. The dip is the lowest clear local minimum from 390 to 750 nm, and its place is only rough.", "The lowest plasmon is taken as the first energy at which ε₁ rises through zero with an ε₂ under 2, or under 5 if that zero is sharp. The strongest peak of energy loss can lie far higher. Over 8 eV ε₁ often grazes zero, so the plasmon can be many eV wide, and another zero could have counted. Its energy hasn't been tested against measurement.", "The remaining notes are on the crystal's structure and ground state.", "r²SCAN puts the magnetic metals Cr, Fe and Co too low in energy beside many of their compounds, so one that has been made can seem unstable, most of all where that element is among its competing phases."], "values": {"unscreened_plasma_energy_of_free_electrons_eV": 4.84, "least_unscreened_plasma_energy_over_polarisations_eV": 4.76, "polarisation_of_plasmon_and_onset": "none, as they are those of the mean ε", "lowest_plasmon_eV": 15.93, "interband_onset_eV": null, "reflectance_percent": {"450 nm": 61, "550 nm": 64, "633 nm": 67, "650 nm": 67}, "permittivity_at_633_nm": {"ε1": -10, "ε2": 35}, "dip_in_reflectance": {"wavelength_nm": 430, "reflectance_percent": 60}, "interband_ε2": {"0.5 eV": 33, "0.75 eV": 55, "1 eV": 37, "1.25 eV": 50, "1.5 eV": 45, "2 eV": 33, "3 eV": 22, "5 eV": 5.5}, "plasmonic_quality_−ε1/ε2_at_633_nm": 0.29, "colour_CIELAB": {"L*": 84, "a*": 1, "b*": 3, "C*": 3}, "sunlight_absorbed_by_an_opaque_piece_percent": 35, "daylight_through_a_10_nm_film_percent": 14, "width_of_hyperbolic_range_eV": 0.0, "absorption_of_a_small_sphere_in_water_um2_per_um3": {"400 to 700 nm": 10, "700 to 1350 nm": 3.1}, "mean_interband_ε2_from_800_to_2500_nm": 45}, "structure": {"cell": {"a": 4.118, "c": 6.568}, "sites": [["Mg", "1a", 0, 0, 0], ["Co", "1b", 0, 0, 0.5], ["Al", "1c", 0.5, 0.5, 0], ["Al", "4i", 0, 0.5, 0.3034]], "relaxed_in": "r²SCAN", "starting_structure": "a guess, made by putting other elements into a known structure and scaling its cell"}, "ground_state": {"method": "r²SCAN", "program": "dft", "energy_above_hull_meV_per_atom": 56, "magnetic_order": "none"}, "notes_on_the_results": {"notes": ["The free electrons' plasma energy is 4.84 eV (4.9 across c and 4.8 along c). The mean ε₁ first rises through zero at 0.63 eV, but with an ε₂ of 49 that is too damped to count as a plasmon. The lowest zero that is sharp, or has little loss, is the plasmon at 15.93 eV.", "Up to 8 eV, the mean ε₂ of the transitions between bands has local peaks of 55 at 0.8 eV and 50 at 1.3 eV. It is already over 1 at 0.3 eV, the lowest energy that is looked at, so no onset is given. A clear window, in which it stays under 1 just above the plasmon, is looked for only where the plasmon lies under 5 eV.", "At 633 nm, depending on the polarisation, it reflects 65% across c and 72% along c, a contrast of 7 points.", "The absorption of a small sphere of it in water has no strong, clear peak between 0.5 and 5 eV, but rises to 56 μm² per μm³ by 5 eV. The sphere's plasmon needs ε₁ near −3.5 and a small ε₂.", "From 0.73 eV to 0.97 eV, ε₁ is negative for one polarisation and positive for another, and that is the widest of several such stretches. But to count as hyperbolic it has to be larger in size than ε₂ in both, and no such range is 0.05 eV wide. Within that stretch it comes nearest at 0.91 eV, where ε is −6.1 + 44i across c and 7.0 + 46i along c."]}, "run_times": {"this_property": ["r²SCAN single point with independent-particle optics (7 atoms, 512 k-points, 63 bands, k·p interpolation between the k-points): 30 s on 4 vCPUs (AMD EPYC)."]}}